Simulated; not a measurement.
{"material": "amorphous Si₀.₈Ga₀.₂O₁.₉ on InAs", "family": "amorphous insulators on silicon, germanium and other cubic channels", "design": {"channel": "InAs", "host": "Si", "guest": "Ga", "share": 0.2, "nitrogen": 0}, "what": "one cell of amorphous Si₀.₈Ga₀.₂O₁.₉", "formula": "Ga8O76Si32", "method": "Quenched from the melt with the learned potential PET-MAD, which also gave the vibrations, and relaxed with its cell in r²SCAN (our DFT code). The gap with vibrations is from one snapshot, so its difference from the gap at rest is noisy. A gap is at Γ. It passes over one filled level for every 20 anions, and up to as many empty ones that are spread over fewer than ten atoms. The optical permittivity is from r²SCAN in VASP.", "check_against_measurements": {"summary": "This method failed its check, against internal photoemission from one group on 12 channels and photoemission from seven groups on silicon. Between channels, a change in the insulator's conduction edge over the channel's valence edge was 0.68 eV off (root mean square), where 0.5 was allowed and predicting no change gives 0.70. A change of insulator was 0.69 eV off for electrons, against 0.64, and 0.87 for holes, against 0.92. Without silica, both were about twice as far off as predicting no change. Against internal photoemission, the conduction edges of insulators other than silica lay 0.5 eV too low on silicon, on average, and 0.5 eV too high on germanium. Barriers for holes were 0.7 eV too high on average, and Al₂O₃'s and HfO₂'s on silicon 0.9 to 2.3 eV too high. Nine of the alloy channels weren't compared, SiGe among them. The channel's gap, which the barrier for electrons subtracts, is unchecked, as are the density, the permittivity and the bonds.", "properties": {}}, "caveats": ["By our own rule, a cell is partly crystallised if its cations' strongest Bragg peak is over half a perfect crystal's. Glassy ones have 0.15 to 0.4 of it, and some lie between.", "The hybrid's gaps of these glasses can miss those of real films by about 2 eV either way. Silica's is 9.9 eV against a measured 8.9 (Afanas'ev and Stesmans, 2000)."], "quench_ps": 13.8, "partly_crystallised": false, "density_g_cm3": 2.515, "optical_permittivity_zz": 2.216, "gap_ev": {"r2scan": 3.903, "hse06": 5.142, "dielectric_dependent_pbe0": 8.076, "dielectric_dependent_pbe0_with_vibrations": 7.857}, "cations": {"Ga": {"anions_around": 4.125, "median_bond_angstrom": 1.835}, "Si": {"anions_around": 4.0, "median_bond_angstrom": 1.619}}, "largest_force_left_ev_angstrom": 0.045, "structure_from_learned_potential": {"lattice_angstrom": [[12.048, 0.0, 0.0], [0.0, 12.048, 0.0], [0.0, 0.0, 12.048]], "sites_fractional": [["O", 0.4972, 0.5125, 0.0991], ["O", 0.173, 0.5771, 0.6371], ["O", 0.0523, 0.4153, 0.5785], ["O", 0.43, 0.601, 0.2923], ["Si", 0.4427, 0.595, 0.4253], ["O", 0.4632, 0.1169, 0.6656], ["O", 0.2406, 0.886, 0.7866], ["Si", 0.9235, 0.1205, 0.4203], ["Si", 0.9643, 0.2211, 0.9779], ["Si", 0.7167, 0.5772, 0.2136], ["O", 0.8532, 0.9383, 0.9355], ["Ga", 0.6498, 0.6519, 0.5742], ["Si", 0.2113, 0.9076, 0.1031], ["O", 0.2514, 0.9805, 0.9947], ["Si", 0.5746, 0.2369, 0.9537], ["O", 0.0188, 0.5672, 0.2271], ["Si", 0.9605, 0.3642, 0.4974], ["Si", 0.7754, 0.6002, 0.966], ["Si", 0.2008, 0.9854, 0.8716], ["Si", 0.9394, 0.567, 0.3338], ["O", 0.9401, 0.44, 0.389], ["O", 0.7851, 0.6962, 0.5257], ["O", 0.8778, 0.205, 0.0814], ["O", 0.6333, 0.3237, 0.4488], ["Si", 0.9149, 0.6955, 0.541], ["Si", 0.0549, 0.5228, 0.6629], ["O", 0.5373, 0.6745, 0.4737], ["O", 0.6586, 0.9218, 0.3204], ["O", 0.4837, 0.2944, 0.22], ["O", 0.2868, 0.2786, 0.1075], ["O", 0.0687, 0.9682, 0.8856], ["Ga", 0.3015, 0.1255, 0.6815], ["O", 0.8538, 0.3337, 0.5685], ["O", 0.511, 0.3267, 0.6268], ["O", 0.7229, 0.8614, 0.1], ["O", 0.1692, 0.7886, 0.0709], ["Si", 0.3825, 0.6403, 0.8249], ["Si", 0.4016, 0.218, 0.1379], ["O", 0.3205, 0.6208, 0.4773], ["O", 0.9439, 0.0359, 0.5214], ["O", 0.5366, 0.9671, 0.1481], ["O", 0.4669, 0.1958, 0.0222], ["O", 0.9789, 0.6545, 0.4279], ["O", 0.3784, 0.1054, 0.2044], ["O", 0.1665, 0.0489, 0.3894], ["Si", 0.6653, 0.9459, 0.1854], ["O", 0.1391, 0.1903, 0.2373], ["O", 0.6826, 0.1673, 0.991], ["O", 0.2181, 0.5608, 0.1251], ["O", 0.2726, 0.6598, 0.8953], ["O", 0.2427, 0.2162, 0.5818], ["O", 0.1195, 0.9771, 0.1763], ["Si", 0.154, 0.2661, 0.1275], ["Si", 0.7618, 0.845, 0.9708], ["O", 0.5971, 0.3661, 0.991], ["O", 0.6737, 0.177, 0.6447], ["Si", 0.5625, 0.9837, 0.395], ["O", 0.1194, 0.9677, 0.6227], ["O", 0.321, 0.8996, 0.1795], ["O", 0.0962, 0.3818, 0.1534], ["O", 0.7404, 0.0571, 0.1739], ["Ga", 0.7424, 0.2444, 0.5302], ["Si", 0.0951, 0.5152, 0.1286], ["O", 0.8557, 0.5269, 0.8883], ["Ga", 0.2701, 0.6774, 0.0453], ["O", 0.8007, 0.1659, 0.4141], ["O", 0.969, 0.0725, 0.3048], ["O", 0.4126, 0.7074, 0.0974], ["O", 0.2281, 0.7806, 0.5867], ["O", 0.9336, 0.1326, 0.882], ["O", 0.5138, 0.9136, 0.7401], ["O", 0.0901, 0.204, 0.0256], ["O", 0.4655, 0.4636, 0.4579], ["O", 0.6342, 0.734, 0.6991], ["Si", 0.7515, 0.1715, 0.108], ["Si", 0.2735, 0.6529, 0.5971], ["Si", 0.4765, 0.9788, 0.6339], ["Si", 0.42, 0.9773, 0.2157], ["O", 0.2412, 0.1008, 0.8127], ["O", 0.3678, 0.6504, 0.6905], ["Ga", 0.1544, 0.1628, 0.4812], ["Si", 0.9421, 0.0007, 0.8581], ["O", 0.6161, 0.668, 0.1969], ["Ga", 0.587, 0.3933, 0.1479], ["O", 0.5525, 0.9559, 0.5278], ["Si", 0.9763, 0.4722, 0.9034], ["O", 0.8156, 0.6067, 0.2981], ["O", 0.4434, 0.9478, 0.3447], ["O", 0.6529, 0.5979, 0.9159], ["Ga", 0.539, 0.5102, 0.9468], ["Si", 0.5575, 0.2194, 0.6905], ["O", 0.5522, 0.2326, 0.8228], ["Si", 0.4859, 0.6301, 0.1742], ["O", 0.4739, 0.7359, 0.8552], ["O", 0.9227, 0.9732, 0.7271], ["O", 0.6444, 0.4983, 0.5887], ["O", 0.6576, 0.8529, 0.8873], ["O", 0.047, 0.4833, 0.79], ["O", 0.9552, 0.3416, 0.9253], ["O", 0.7721, 0.5507, 0.0924], ["Si", 0.5745, 0.7998, 0.7949], ["O", 0.822, 0.7262, 0.9656], ["O", 0.6903, 0.2621, 0.1898], ["O", 0.0356, 0.5301, 0.008], ["Si", 0.9837, 0.9438, 0.6116], ["Si", 0.1009, 0.0665, 0.2715], ["Ga", 0.6043, 0.2429, 0.3182], ["O", 0.573, 0.1159, 0.3851], ["O", 0.3366, 0.9737, 0.6145], ["O", 0.0126, 0.2318, 0.456], ["Si", 0.5626, 0.4124, 0.5325], ["O", 0.956, 0.6096, 0.6377], ["O", 0.4324, 0.5165, 0.8477], ["O", 0.6581, 0.4645, 0.2578], ["O", 0.963, 0.8198, 0.5716], ["Si", 0.228, 0.8924, 0.654]]}, "structure_after_r2scan": {"lattice_angstrom": [[12.167, -0.177, 0.244], [-0.177, 12.214, -0.078], [0.244, -0.078, 11.881]], "sites_fractional": [["O", 0.5102, 0.5205, 0.0882], ["O", 0.1981, 0.5519, 0.6214], ["O", 0.0436, 0.4189, 0.5691], ["O", 0.4455, 0.5868, 0.2898], ["Si", 0.4608, 0.5905, 0.4236], ["O", 0.4513, 0.1118, 0.6702], ["O", 0.2277, 0.8781, 0.7989], ["Si", 0.9206, 0.1195, 0.4266], ["Si", 0.9582, 0.2351, 0.9673], ["Si", 0.7231, 0.5815, 0.2102], ["O", 0.8427, 0.9548, 0.9391], ["Ga", 0.6586, 0.6405, 0.5779], ["Si", 0.2067, 0.8992, 0.1117], ["O", 0.2384, 0.9774, 0.0034], ["Si", 0.5718, 0.2376, 0.9533], ["O", 0.0179, 0.5668, 0.2181], ["Si", 0.9528, 0.3665, 0.4898], ["Si", 0.7908, 0.6119, 0.9594], ["Si", 0.1903, 0.9816, 0.8807], ["Si", 0.9391, 0.5673, 0.3292], ["O", 0.9352, 0.442, 0.382], ["O", 0.8037, 0.6634, 0.548], ["O", 0.8703, 0.215, 0.0738], ["O", 0.6291, 0.3271, 0.4484], ["Si", 0.93, 0.6921, 0.5433], ["Si", 0.0717, 0.5215, 0.6539], ["O", 0.5671, 0.6586, 0.4609], ["O", 0.6456, 0.9316, 0.3176], ["O", 0.4741, 0.3054, 0.2225], ["O", 0.2815, 0.2768, 0.1062], ["O", 0.0579, 0.9716, 0.8946], ["Ga", 0.2901, 0.1159, 0.6821], ["O", 0.8429, 0.3372, 0.5607], ["O", 0.4968, 0.3187, 0.6269], ["O", 0.7025, 0.8701, 0.0945], ["O", 0.1795, 0.7772, 0.0774], ["Si", 0.3959, 0.6328, 0.8282], ["Si", 0.3933, 0.2237, 0.1431], ["O", 0.3469, 0.6385, 0.4772], ["O", 0.9757, 0.0504, 0.5303], ["O", 0.5268, 0.9839, 0.1507], ["O", 0.466, 0.1982, 0.0295], ["O", 0.9851, 0.654, 0.4218], ["O", 0.3695, 0.115, 0.2149], ["O", 0.1622, 0.0538, 0.3814], ["Si", 0.6529, 0.9579, 0.1822], ["O", 0.1215, 0.1724, 0.2125], ["O", 0.6783, 0.1702, 0.9844], ["O", 0.227, 0.5559, 0.1364], ["O", 0.2884, 0.6445, 0.9067], ["O", 0.2215, 0.1982, 0.5891], ["O", 0.1064, 0.9551, 0.1852], ["Si", 0.1477, 0.2663, 0.1224], ["Si", 0.7537, 0.8558, 0.9669], ["O", 0.5997, 0.366, 0.9865], ["O", 0.6601, 0.1781, 0.6431], ["Si", 0.553, 0.9939, 0.3966], ["O", 0.1225, 0.9522, 0.6274], ["O", 0.3148, 0.9076, 0.1858], ["O", 0.102, 0.379, 0.172], ["O", 0.7344, 0.0646, 0.1677], ["Ga", 0.7324, 0.2448, 0.5272], ["Si", 0.1054, 0.507, 0.1327], ["O", 0.8908, 0.5572, 0.8892], ["Ga", 0.283, 0.6725, 0.0575], ["O", 0.7946, 0.1419, 0.4348], ["O", 0.9606, 0.0626, 0.3109], ["O", 0.4213, 0.7113, 0.1098], ["O", 0.2248, 0.7649, 0.6017], ["O", 0.9364, 0.1409, 0.8728], ["O", 0.5063, 0.9112, 0.7437], ["O", 0.0839, 0.231, 0.009], ["O", 0.4638, 0.4619, 0.4653], ["O", 0.6306, 0.7437, 0.6851], ["Si", 0.7441, 0.178, 0.1021], ["Si", 0.2876, 0.648, 0.5989], ["Si", 0.469, 0.9763, 0.6395], ["Si", 0.4098, 0.9893, 0.2226], ["O", 0.2369, 0.0925, 0.8197], ["O", 0.3758, 0.651, 0.6949], ["Ga", 0.1283, 0.1451, 0.4938], ["Si", 0.9385, 0.0089, 0.8597], ["O", 0.6264, 0.6707, 0.1947], ["Ga", 0.5837, 0.3988, 0.1444], ["O", 0.5465, 0.9614, 0.5295], ["Si", 0.9903, 0.4754, 0.8989], ["O", 0.8181, 0.6079, 0.298], ["O", 0.4327, 0.9599, 0.3518], ["O", 0.6784, 0.5865, 0.8977], ["Ga", 0.5579, 0.5086, 0.9341], ["Si", 0.5441, 0.2163, 0.6909], ["O", 0.5407, 0.2312, 0.8246], ["Si", 0.4981, 0.6316, 0.1722], ["O", 0.4861, 0.7292, 0.8602], ["O", 0.9235, 0.9716, 0.7286], ["O", 0.6333, 0.4917, 0.6044], ["O", 0.6595, 0.8601, 0.8763], ["O", 0.0621, 0.4804, 0.7818], ["O", 0.9386, 0.3517, 0.9128], ["O", 0.7829, 0.5626, 0.0863], ["Si", 0.5748, 0.8038, 0.7893], ["O", 0.817, 0.7425, 0.962], ["O", 0.6785, 0.2648, 0.186], ["O", 0.0619, 0.5078, 0.005], ["Si", 0.9889, 0.9418, 0.6127], ["Si", 0.0908, 0.057, 0.2688], ["Ga", 0.5881, 0.2509, 0.3168], ["O", 0.5669, 0.1246, 0.3869], ["O", 0.3324, 0.9613, 0.622], ["O", 0.0022, 0.2359, 0.4494], ["Si", 0.5553, 0.4091, 0.5394], ["O", 0.9959, 0.6263, 0.6374], ["O", 0.4506, 0.5136, 0.8396], ["O", 0.6618, 0.4681, 0.2498], ["O", 0.9554, 0.8257, 0.5606], ["Si", 0.2249, 0.8791, 0.6642]]}, "run_times": ["r²SCAN and HSE06 on the channel's crystal in our DFT code (8 atoms): 52 s on 16 vCPUs (AMD EPYC).", "melt, quench and vibrations of the glass with PET-MAD, 6 runs (116 atoms): 928 to 2,333 s each on 4 vCPUs (AMD EPYC, Intel Xeon).", "r²SCAN relaxation of the glass in our DFT code, 6 runs (116 atoms): 116 to 770 s each on 16 vCPUs (AMD EPYC, Intel Xeon).", "levels of the glass in our DFT code, once with HSE06 and twice with dielectric-dependent PBE0, 6 runs (116 atoms): 387 to 1,150 s each on 16 vCPUs (AMD EPYC, Intel Xeon).", "melt and quench of the insulator on the channel with PET-MAD, 10 runs (274 atoms): 625 to 1,544 s each on 16 vCPUs (AMD EPYC, Intel Xeon).", "r²SCAN relaxation of the stack in our DFT code, 10 runs (274 atoms): 348 to 526 s each on 16 vCPUs (AMD EPYC, Intel Xeon)."]}